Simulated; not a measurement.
{"formula": "HoMg2Cu9", "space_group": "P6_3/mmc", "property": "plasma frequency and Fermi velocity", "method": {"name": "r²SCAN", "program": "Our DFT code and BoltzTraP2 26.3.1", "known_error": "In our tests on 28 metals, its plasma frequencies missed the measured ones by 13% in the median and were mostly too high, most of all in the magnets Fe and FeSn, at 1.7 and 2.6 times the measured."}, "notes": ["BoltzTraP2 interpolated the bands from 13072 irreducible k-points. The sums over the Fermi surface are at 300 K, without spin–orbit coupling. The plasma frequency is Drude's, unscreened. All electrons are taken to have one mean free path λ, which isn't calculated. Correlations that make electrons heavier are left out.", "The remaining notes are on the crystal's structure and ground state.", "Ho is calculated as trivalent, with its 4f electrons held in the core, so their moment and levels are left out. Its PAW file is pslibrary's, regenerated with an added f projector that was set by agreement with VASP."], "values": {"plasma_frequency_eV": 4.65, "rms_fermi_velocity_1e5_m_per_s": 5.34, "resistivity_times_mean_free_path_1e-16_ohm_m2": 13.4, "lowest_plasma_frequency_eV": 3.57, "highest_plasma_frequency_eV": 6.27, "resistivity_times_mean_free_path_along_best_axis_1e-16_ohm_m2": 7.87, "resistivity_times_mean_free_path_along_worst_axis_1e-16_ohm_m2": 20.7}, "structure": {"cell": {"a": 4.948, "c": 16.015}, "sites": [["Ho", "2c", "1/3", "2/3", 0.25], ["Mg", "4f", "1/3", "2/3", 0.0326], ["Cu", "2a", 0, 0, 0], ["Cu", "2b", 0, 0, 0.25], ["Cu", "2d", "1/3", "2/3", 0.75], ["Cu", "12k", 0.1678, 0.3356, 0.6236]], "relaxed_in": "r²SCAN", "starting_structure": "a calculated one from the Materials Project"}, "ground_state": {"method": "r²SCAN", "program": "our DFT code", "energy_above_hull_meV_per_atom": 0, "magnetic_order_without_4f_moments": "none"}, "notes_on_the_results": {"notes": ["The plasma frequency is 3.57 eV in the ab plane and 6.27 along c, with a root mean square of 4.65. On their own k-mesh, these sums have 0.41 states per eV and atom at the Fermi level.", "The resistivity times λ is 20.7 × 10⁻¹⁶ Ω m² in the ab plane and 7.87 along c, with a harmonic mean of 13.4."]}, "run_times": {"this_property": ["Our DFT code, r²SCAN single point with band energies, 70 runs (24 atoms, 192 k-points): from 14 s (bands at 28 k-points) to 4.1 min (bands at 391 k-points) on 16 vCPUs, summing to 1.8 h.", "BoltzTraP2, band interpolation and Boltzmann transport, 6 runs (24 atoms): from 4 s (14 bands, 28 irreducible k-points) to 52 s (15 bands, 2,349 irreducible k-points) on 4 vCPUs (AMD EPYC), summing to 88 s.", "BoltzTraP2, band interpolation and Boltzmann transport, 2 runs (24 atoms, 15 bands): 4.9 min (6,591 irreducible k-points) and 16 min (13,072 irreducible k-points) on 32 vCPUs.", "Together these used 40 vCPU-hours."]}}